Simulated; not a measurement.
{"formula": "CaAl2O4", "space_group": "P2_1/c", "property": "point defect", "of": {"defect": "Ca on Al's site", "site": ["Al", "4e", 0.304, 0.0976, 0.8901]}, "method": {"name": "HSE06 supercell at one k-point, with the atoms held where r²SCAN left them after a search in PBEsol, and corrected for its size", "program": "VASP 6.6.1, with our DFT code for the band gap and the permittivities, and pydefect 0.10.1 for the correction", "known_error": "This sort of defect wasn't checked systematically, but donors' levels deeper than 0.1 eV were 0.3 eV from measured ones on average, and anion vacancies' 0.5 eV."}, "notes": ["This Ca has no valence electron left to give once the defect's charge is −1, so at +1 the further holes are on the host's atoms, some of which may have formed a new bond. Only the nearest neighbours are listed, so longer bonds may be left out.", "The remaining notes are on the crystal's structure and ground state.", "The measured crystal that matches it was made under high pressure, and may be only metastable at normal pressure.", "A real form can lie above another if it is made at high pressure or temperature. DFT can also misrank two forms, as r²SCAN puts rutile above anatase, and hcp Co above bcc.", "The gap in r²SCAN is typically 20 to 30% too narrow, by our tests."], "caution": "Some of these results are doubtful; see the notes after them.", "values": {"host_band_gap_eV": 6.26, "stable_charges": [2, 1, -1], "transition_levels": [{"charges": "+2/+1", "above_valence_band_eV": 0.03, "below_conduction_band_eV": 6.23}, {"charges": "+1/-1", "above_valence_band_eV": 1.96, "below_conduction_band_eV": 4.3}]}, "structure": {"cell": {"a": 7.937, "b": 8.604, "c": 10.274, "beta": 94.99}, "sites": [["Ca", "4e", 0.0008, 0.2141, 0.128], ["Ca", "4e", 0.4653, 0.2413, 0.1461], ["Al", "4e", 0.1787, 0.5559, 0.1388], ["Al", "4e", 0.2255, 0.0591, 0.3682], ["Al", "4e", 0.2934, 0.6081, 0.6162], ["Al", "4e", 0.304, 0.0976, 0.8901], ["O", "4e", 0.0212, 0.5156, 0.8301], ["O", "4e", 0.151, 0.7424, 0.0726], ["O", "4e", 0.2147, 0.0654, 0.0393], ["O", "4e", 0.23, 0.2442, 0.2921], ["O", "4e", 0.2712, 0.0777, 0.5376], ["O", "4e", 0.2844, 0.5752, 0.2974], ["O", "4e", 0.3495, 0.5665, 0.7824], ["O", "4e", 0.4886, 0.6578, 0.5612]], "relaxed_in": "r²SCAN", "starting_structure": "a measured one from the Crystallography Open Database"}, "ground_state": {"method": "r²SCAN", "program": "our DFT code", "energy_above_hull_meV_per_atom": 10, "magnetic_order": "none"}, "notes_on_the_results": {"notes": ["Charges from +3 to −1 were calculated, in a supercell of 112 atoms whose images lie 11.7 Å apart. There, at one mean-value k-point, away from Γ, VASP relaxed 16 defect structures with PBEsol, and then, with r²SCAN, the best at each charge that the defect held. A relaxation stops, often at its first step in the second functional, once it is predicted to gain under 4 meV more in the first or 8 meV in the second, and that gain is counted. One that runs out of steps may have up to 50 meV left. The size correction (after Kumagai and Oba) uses a static permittivity of 7.9 to 11.0 by axis. Of three sites it is on the one that is lowest at a charge of −1, by 0.02 and 0.04 eV in PBEsol. Its other charges were started only there, and on another site its levels may differ. Of the four sites that Al has, only three were calculated.", "VASP then ran HSE06 on four of the defect's structures and on the perfect cell, with the atoms held. Those are the states that were stable in r²SCAN or might become so, and the hybrid hasn't tested any other charge. The valence-band top is the perfect cell's highest level, moved by r²SCAN's step from its k-point to the true top, and the gap of 6.3 eV is HSE06's by our DFT code.", "As the Fermi level rises through the gap, the defect's charge goes from +2 to +1, then −1. (+2/+1) lies 0.03 eV above the valence-band top and 6.23 eV below the conduction-band bottom. (+1/−1) lies 1.96 eV above the valence-band top and 4.30 eV below the conduction-band bottom. It takes more than one electron at once (negative U), and there the charge 0 lies 0.39 eV higher.", "Counting from the valence-band top, the study from r²SCAN's energies, in the same gap, has (+1/−1) at 1.90 eV.", "At a charge of −1, it has 4 O at 2.17 to 2.22 Å, where Al had 4 O at 1.76 Å. At a charge of +1, it has 6 O at 2.15 to 2.58 Å, where Al had 4 O at 1.76 Å (of which 1 O is now 2.66 Å away), and lies 1.3 Å off the site, and 2 O atoms have moved 1.1 to 1.4 Å off their sites. At a charge of +2, with one unpaired electron and 59% of the atoms' spin on two O, it has 6 O at 2.17 to 2.51 Å, where Al had 4 O at 1.76 Å (of which 1 O is now 3.14 Å away), and lies 1.5 Å off the site, and 2 O atoms have moved 1.1 to 1.3 Å off their sites.", "At a charge of +2, HSE06 leaves a force of 2.4 eV/Å, net of any in the perfect cell, on an atom, so that state might gain up to some tenths of an eV by relaxing.", "That near the valence-band top, and at so high a charge, (+2/+1) may not lie in the gap at all, given the error of the correction for the cell's size.", "In the study in r²SCAN, the last hole at a charge of +2 is bound hardly more deeply, if at all, than one that traps itself in the perfect crystal, which gains 1.37 eV with its self-interaction avoided. So it may belong or pass to the host, and that charge may not be stable. HSE06 often makes so wide a gap too narrow, by a few tenths of an eV or, in the widest, by over 2 eV, so levels may lie further from one edge or both than is given, and one just inside the true gap may be missed.", "The remaining notes are on the crystal's structure and ground state.", "The crystal lies 10 meV per atom above another structure of this formula, one from the Materials Project in space group P2_1/m."]}, "run_times": {"this_property": ["Our DFT code, r²SCAN single point (56 atoms, 18 k-points): 10 s on 16 vCPUs (AMD EPYC).", "Our DFT code, HSE06 single point with band energies (56 atoms, 8 k-points, bands at 2 k-points): 3.9 min on 16 vCPUs (AMD EPYC).", "Our DFT code, r²SCAN single point with band energies (56 atoms, 36 k-points, bands at 4 k-points): 15 s on 16 vCPUs (AMD EPYC).", "Our DFT code, r²SCAN DFPT Γ-point phonons, permittivity and Born charges with their ground state (56 atoms, 18 k-points, further k-points of its own for the field's response): 2.3 min on 16 vCPUs (AMD EPYC).", "pydefect, finite-size charge corrections, 19 runs: 2 to 3 s each on 4 vCPUs, summing to 48 s.", "Its runs, timed or not, include those on the perfect crystal, and the semilocal search for the defect's structures."]}}